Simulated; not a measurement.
{"formula": "CuGePS", "space_group": "R3m", "property": "electronic permittivity and Born charges", "method": {"name": "HSE06 perturbation theory, with the ions held, on the structure from r²SCAN", "program": "dft", "known_error": "In our tests of HSE06 on 19 crystals without moments, the electronic permittivity was typically 2% from the measured one, and at worst 35% too low."}, "notes": ["HSE06, or a U, can also open a gap in a crystal that is really a metal, and an insulator's response then doesn't apply to it.", "The structure's stability wasn't tested in HSE06.", "The remaining notes are on the crystal's structure and ground state.", "r²SCAN puts Cu's and Ag's filled d levels too high, so such a compound's gap is typically 0.6 to 1.1 eV too narrow, and can close."], "caution": "Some of these results are doubtful; see the notes after them.", "values": {"electronic_permittivity": null, "refractive_index": null, "principal_refractive_indices": null, "birefringence": null, "reflectance_below_the_gap": null, "electronic_polarisability_Å3_per_formula_unit": null, "electronic_permittivity_tensor": null, "born_charges_e": null}, "structure": {"cell": {"a": 3.747, "c": 18.462}, "sites": [["Cu", "3a", 0, 0, 0], ["Ge", "3a", 0, 0, 0.4928], ["P", "3a", 0, 0, 0.8798], ["S", "3a", 0, 0, 0.3731]], "relaxed_in": "r²SCAN", "starting_structure": "a calculated one, made by putting other elements into a structure from the Materials Project or the Crystallography Open Database and relaxing it with the learned potential PET-OMat"}, "ground_state": {"method": "r²SCAN", "program": "dft", "energy_above_hull_meV_per_atom": 0, "magnetic_order": "none"}, "notes_on_the_results": {"notes": ["The numbers that follow are only as calculated, and are too unsure to count as results. The response to a field didn't converge with the k-points of our usual mesh, nor with those of a finer one.", "Electronic permittivity ε∞, with the ions held: 9.45 in the plane of a and b and 10.33 along c, with a mean of 9.74. Well below the gap and above the vibrations, the mean gives a refractive index of 3.121, and the birefringence is 0.140, with the higher index for a field along c.", "Born charges in e, as means over directions: Cu +0.50 (principal values −0.14, +0.81 and +0.81), Ge +2.25, P −1.14 (principal values −1.90, −1.90 and +0.38), S −1.61 (principal values −2.35, −1.23 and −1.23).", "The crystal has no gap in r²SCAN, and a separate run found one of 0.64 eV in HSE06.", "Where the gap without exact exchange is narrow or closed, as it is here, HSE06's electronic permittivity can be far off."]}, "run_times": {"this_property": ["HSE06 single point (4 atoms, 108 k-points): 27 s on 16 vCPUs (Intel Xeon).", "HSE06 DFPT permittivity and Born charges with their ground state, 2 runs (4 atoms): 73 s (108 k-points) and 9.2 min (500 k-points) on 16 vCPUs.", "Together these used 2.9 vCPU-hours."]}}